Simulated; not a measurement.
{"formula": "Sr3InRhO6", "space_group": "R-3c", "property": "point defect", "of": {"defect": "La on Sr's site"}, "method": {"name": "HSE06 supercell at one k-point, with the atoms held where r²SCAN left them after a search in PBEsol, and corrected for its size", "program": "VASP 6.6.1, with our DFT code for the band gap and the permittivities, and pydefect 0.10.1 for the correction"}, "notes": ["Charges from +1 to −1 were calculated, in a supercell of 66 atoms whose images lie 9.6 Å apart. There, at one mean-value k-point, away from Γ, VASP relaxed eleven defect structures with PBEsol, and then, with r²SCAN, the best at each charge that the defect held. A relaxation stops, often at its first step in the second functional, once it is predicted to gain under 4 meV more in the first or 8 meV in the second, and that gain is counted. One that runs out of steps may have up to 50 meV left. The size correction (after Kumagai and Oba) uses a static permittivity of 12.1 to 13.8 by axis.", "Only the nearest neighbours are listed, so longer bonds may be left out.", "In such a compound of Rh, HSE06's gap may be too wide as well as too narrow, and the levels' depths err with it.", "The remaining notes are on the crystal's structure and ground state.", "The gap of an oxide of Zn, Cd, In or tetravalent Sn in r²SCAN is often half the real one."], "caution": "Some of these results are doubtful; see the notes after them.", "values": {"host_band_gap_eV": 3.32, "stable_charges": [1, 0], "further_charges_may_be_stable": true, "transition_levels": [{"charges": "+1/0", "above_valence_band_eV": null, "below_conduction_band_eV": null}]}, "structure": {"cell": {"a": 9.631, "c": 11.425}, "sites": [["Sr", "18e", 0.3694, 0, 0.25], ["In", "6a", 0, 0, 0.25], ["Rh", "6b", 0, 0, 0], ["O", "36f", 0.0206, 0.1748, 0.385]], "relaxed_in": "r²SCAN", "starting_structure": "a calculated one from the Materials Project"}, "ground_state": {"method": "r²SCAN", "program": "our DFT code", "energy_above_hull_meV_per_atom": 0, "magnetic_order": "none"}, "notes_on_the_results": {"notes": ["VASP then ran HSE06 on two of the defect's structures and on the perfect cell, with the atoms held. Those are the states that were stable in r²SCAN or might become so, with any other spin that lay lowest in PBEsol but that neither of the two could hold, and the hybrid hasn't tested any other charge. The valence-band top is the perfect cell's highest level, moved by r²SCAN's step from its k-point to the true top, and the gap of 3.3 eV is HSE06's by our DFT code.", "As the Fermi level rises through the gap, the defect's charge goes from +1 to 0. (+1/0) isn't settled: at a charge of 0, the study in r²SCAN, with self-interaction taken out, traps its electron, and the hybrid binds it less than that study does, and by under 0.6 eV if at all, on a structure from that study. It isn't known whether the defect can turn negative.", "Counting from the valence-band top, the study from r²SCAN's energies, in the same gap, has (+1/0) at 2.43 eV. That study's energy at a charge of 0 isn't plain r²SCAN's, whose self-interaction tends to spread a carrier. The trapped electron's energy is taken from its orbital, as calculated in the same structure without that carrier.", "At a charge of +1, it has 8 O at 2.44 to 2.63 Å, where Sr had 8 O at 2.51 to 2.69 Å.", "With self-interaction taken out, the study in r²SCAN traps an electron 0.89 eV from the conduction-band bottom, at a charge of 0. Methods can differ by half an eV or more on such a carrier, even on one structure.", "Where La has a partly filled d or f shell, its levels are less sure, since its structures and spins come from semilocal functionals, and a hybrid too can misplace such a shell. At a charge of −1 the extra electrons spread widely from each of the search's usual starting structures that settled in PBEsol, whose conduction band lies too low. So four distorted starting structures were relaxed again at a k-point where that band lies 0.34 eV higher. The lowest structure that kept those electrons localised was relaxed in r²SCAN at the usual k-point, and kept them there too.", "These further numbers aren't settled. A state at a charge of 0 isn't counted, since a carrier is bound less than in r²SCAN with its self-interaction taken out. If it is counted, then by HSE06's own states, at +1 and 0, (+1/0) lies 0.39 eV below the conduction-band bottom.", "No starting structure put a second electron into the first one's distortion, so a state with two may lie lower than any here, which would deepen its level or add one."], "on_the_method": {"known_error": "Twenty donors' levels were 0.13 eV from measured ones on average, but the eight deeper than 0.1 eV were 0.3 off and the worst 1.2."}}, "run_times": {"this_property": ["Our DFT code, r²SCAN single point (22 atoms, 32 k-points): 10 s on 4 vCPUs (AMD EPYC).", "Our DFT code, HSE06 single point (22 atoms, 32 k-points): 38 s on 16 vCPUs (AMD EPYC).", "Our DFT code, r²SCAN single point with band energies (22 atoms, 54 k-points, bands at 4 k-points): 15 s on 4 vCPUs (AMD EPYC).", "Our DFT code, r²SCAN DFPT Γ-point phonons, permittivity and Born charges with their ground state (22 atoms, 54 k-points, further k-points of its own for the field's response): 60 s on 16 vCPUs (AMD EPYC).", "pydefect, finite-size charge corrections, 17 runs: 2 to 3 s each on 4 vCPUs (AMD EPYC), summing to 38 s.", "Its runs, timed or not, include those on the perfect crystal, and the semilocal search for the defect's structures."]}}